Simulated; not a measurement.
{"series": "Core levels after adsorption of the hydrides of C, N, O and F on bare InP(110)", "what_changes": "the element", "about": "These values are gathered from the members' own records, and the series may have further members that aren't given here. A pair of members is compared in the methods that have both. The methods disagree on it if two put it in opposite orders, each by more than any stated margin, and it's otherwise too close to tell if one is within that margin. Signs are counted likewise. A percentage is null where the mean size is within the margin. Agreement between methods doesn't show that they're right.", "quantities": [{"quantity": "shift of the named atom's line from the free molecule's, in eV", "methods_and_checks": ["Plane-wave PAW DFT in VASP 6.6.1, as the difference of total energies with and without a core hole, corrected on a surface for the hole's periodic images. Each functional takes the same structure, which r²SCAN+rVV10 in our DFT code relaxed, mostly from a learned potential's proposal. Each element's binding energies are tied to one measured line, so the functionals' agreement on their size shows little, and it's their changes between members that test them. The runs have a frozen core, and on our test molecules r²SCAN's 2p shifts of Al, Si, P and S were on average 6 to 7% larger than all-electron PySCF's, by up to 0.6 eV, and some metals' were off by as large a share or more. A small shift whose initial- and final-state parts nearly cancel can be off by a larger one. A member with unlike atoms of an element gives the sort that its note names. Unless the quantity names an element, that atom can be of another element from one member to the next, as the one that binds comes first. Outside metals each face has its own zero, its vacuum level, so a change of binding energy between faces includes that of their potentials, and spectra wouldn't show it as it stands. Members can differ in their site and coverage, and their own records have the known errors."], "members": [{"member": "NH3", "note": "1s of N in NH3, bonded to 3 H, and to In of the surface; counted from free NH3's N bonded to 3 H; its sort is unchecked against measurements", "r²SCAN": -0.38, "HSE06": -0.38, "PBEsol": -0.49}, {"member": "H2O", "note": "1s of O in H2O, bonded to 2 H, and to In of the surface; counted from free H2O's O bonded to 2 H; its sort is unchecked against measurements", "r²SCAN": -1.61, "HSE06": -1.63, "PBEsol": -1.77}], "agreement": {"margin": 0.1, "all methods": {"on_each_member's_sign": {"agree": 2, "disagree": 0}, "on_each_pair's_order": {"agree": 1, "disagree": 0}}, "HSE06 against r²SCAN": {"on_each_member's_sign": {"agree": 2, "disagree": 0}, "on_each_pair's_order": {"agree": 1, "disagree": 0}, "mean_difference": -0.01, "mean_absolute_difference_as_percent_of_the_mean_size": 1.0, "mean_absolute_difference_in_changes_between_members_as_percent_of_their_mean_size": 1.6}, "PBEsol against r²SCAN": {"on_each_member's_sign": {"agree": 2, "disagree": 0}, "on_each_pair's_order": {"agree": 1, "disagree": 0}, "mean_difference": -0.135, "mean_absolute_difference_as_percent_of_the_mean_size": 13.6, "mean_absolute_difference_in_changes_between_members_as_percent_of_their_mean_size": 4.1}}}, {"quantity": "shift from the substrate's own line, of a surface atom that the species has changed, in eV", "methods_and_checks": ["Plane-wave PAW DFT in VASP 6.6.1, as the difference of total energies with and without a core hole, corrected on a surface for the hole's periodic images. Each functional takes the same structure, which r²SCAN+rVV10 in our DFT code relaxed, mostly from a learned potential's proposal. Each element's binding energies are tied to one measured line, so the functionals' agreement on their size shows little, and it's their changes between members that test them. The runs have a frozen core, and on our test molecules r²SCAN's 2p shifts of Al, Si, P and S were on average 6 to 7% larger than all-electron PySCF's, by up to 0.6 eV, and some metals' were off by as large a share or more. A small shift whose initial- and final-state parts nearly cancel can be off by a larger one. A member with unlike atoms of an element gives the sort that its note names. Unless the quantity names an element, that atom can be of another element from one member to the next, as the one that binds comes first. Outside metals each face has its own zero, its vacuum level, so a change of binding energy between faces includes that of their potentials, and spectra wouldn't show it as it stands. Members can differ in their site and coverage, and their own records have the known errors."], "members": [{"member": "NH3", "note": "3d5/2 of surface In bonded to 3 P, and to N of the species; its sort is unchecked against measurements", "r²SCAN": 0.03, "HSE06": 0.04, "PBEsol": 0.04}, {"member": "H2O", "note": "3d5/2 of surface In bonded to 3 P, and to O of the species; its sort is unchecked against measurements", "r²SCAN": 0.14, "HSE06": 0.15, "PBEsol": 0.13}], "agreement": {"margin": 0.1, "all methods": {"on_each_member's_sign": {"agree": 1, "disagree": 0, "too_close_to_tell": 1}, "on_each_pair's_order": {"agree": 0, "disagree": 0, "too_close_to_tell": 1}}, "HSE06 against r²SCAN": {"on_each_member's_sign": {"agree": 1, "disagree": 0, "too_close_to_tell": 1}, "on_each_pair's_order": {"agree": 1, "disagree": 0}, "mean_difference": 0.01, "mean_absolute_difference_as_percent_of_the_mean_size": null, "mean_absolute_difference_in_changes_between_members_as_percent_of_their_mean_size": 0.0}, "PBEsol against r²SCAN": {"on_each_member's_sign": {"agree": 1, "disagree": 0, "too_close_to_tell": 1}, "on_each_pair's_order": {"agree": 0, "disagree": 0, "too_close_to_tell": 1}, "mean_difference": 0.0, "mean_absolute_difference_as_percent_of_the_mean_size": null, "mean_absolute_difference_in_changes_between_members_as_percent_of_their_mean_size": 18.2}}}]}